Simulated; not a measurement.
{"material": "amorphous SiO₂/largely crystalline HfO₂ with an oxide layer of 75% Be and 25% Sc", "family": "dipole layers between amorphous silica and largely crystalline hafnia", "design": {"dopant": "Sc", "codopant": "Be", "share": 75}, "added_cations_1e14_per_cm2": {"Be": 5.44, "Sc": 1.81}, "method": "Learned potentials made this structure. NEP89 quenched the two films, and PET-MAD relaxed them, and then, with every mass set to 25 u, melted the middle of the stack at 5000 K, held it at 3200 K for 4.5 ps, cooled it to 1400 K in 9 ps and then to 100 K, and relaxed it. r²SCAN at 500 eV (PAW, Γ point, dipole correction) then relaxed it for up to 12 steps, towards 0.12 eV/Å. Atoms tagged 0 stayed where the potentials put them, and those tagged 2 moved as one body. The undoped stacks' and crystalline oxides' values were calculated beforehand in the DFT code, with the same PAW files. A threshold shift is the vacuum step of a blank, which is the same stack with a layer of HfO₂, less this stack's.", "check_against_measurements": "This method missed its check: for six elements, differences between mean shifts were 0.32 V off, where 0.25 was allowed and predicting no change gives 0.44. That supports a large change's direction, and not its size. The other quantities are unchecked. No measured shift was compared for Be. Measured with Sc alone, in other stacks: −0.05 V for a whole film of its oxide, with fixed charge taken out (Adachi et al., ECS Transactions 11(4), 157, 2007).", "limits": "There is no silicon channel, gate metal or fixed charge, and the layer was put at the interface by hand. The potentials have no explicit long-range electrostatics. PET-MAD's energies favour large dipoles more than r²SCAN's do, so it probably exaggerates differences between layers. The slab's free faces can set its gap. The melt's height is fixed by an assumed volume for each oxide, which the added thickness mostly repeats.", "note": "This is one small glass. Its step scatters from glass to glass by 0.6 to 1.2 V, depending on the layer, so only the mean of many is a prediction. A state's shares are as the DFT code divides it among the atoms, and another division would give other shares.", "zero_of_the_shifts": "The blank only adds HfO₂ to HfO₂, which should shift nothing, yet its vacuum step lies 0.26 ± 0.05 V from that of the stack with no layer, for an unknown cause. So the zero of these shifts is unsure by about that much, and those from the blank were mostly more negative than the measured ones.", "threshold_shift_of_all_cells_V": {"mean": 0.051, "standard_error": 0.065, "cells": 128, "mean_from_the_stack_with_no_layer": 0.316}, "r2SCAN": {"vacuum_step_hafnia_less_silica_eV": -1.378, "slab_gap_eV": 3.835, "highest_filled_state_shares": {"O": 0.93, "Si": 0.0, "Hf": 0.02, "Be": 0.01, "Sc": 0.04}, "lowest_empty_state_shares": {"O": 0.39, "Si": 0.0, "Hf": 0.61, "Be": 0.0, "Sc": 0.0}, "threshold_shift_V": 0.494, "largest_force_left_eV_per_angstrom": 0.388, "dopants": {"Be": {"effective_coordination_number": 3.05, "oxygen_bond_angstrom": 1.558, "share_of_its_oxygens_on_Si": 0.33, "share_of_its_oxygens_on_Hf": 0.53}, "Sc": {"effective_coordination_number": 4.98, "oxygen_bond_angstrom": 2.117, "share_of_its_oxygens_on_Si": 0.33, "share_of_its_oxygens_on_Hf": 0.75}}, "Si_O_Si_bridges": 45, "oxygens_on_one_Si": 6, "O_O_bonds": 0}, "structure_from_the_learned_potentials": {"cell_angstrom": [10.5, 10.5, 28.0], "elements": "O Si O O O O Si O O O Si O O Si O O Si Si Si O O Si O O O Si Si O Si O O O Si O O Si Si O O Si O Si O Si O O O O Si Si O O Si O O Si O O Si O O O O O O O Si O O O Si O O O Hf O O O O O Hf O O Hf O O Hf O O O Hf O O O Hf O O O Hf O Hf O O O O O O O O O O O Hf O O Hf Hf Hf O O Hf O O Hf Hf Hf Hf Hf Hf Hf O O O Hf Hf Hf O O O O O O Hf O O O Be O O O Sc O Be Sc Be O Be Be Be O O", "tags": "01001000101100110111010010110011010010011000100000010010000101110110111111221222111211221221211221211122211212222211212222212122211111112111121211111111111111111", "positions_angstrom": [[7.891, 5.193, 6.456], [9.382, 1.868, 10.589], [6.822, 0.282, 8.186], [1.609, 0.13, 8.137], [1.851, 1.679, 10.411], [0.536, 1.276, 6.015], [8.693, 3.921, 7.121], [8.406, 7.182, 8.158], [5.294, 8.698, 12.447], [0.491, 7.145, 8.05], [9.104, 4.622, 10.198], [7.886, 1.814, 9.977], [2.058, 3.404, 5.507], [9.74, 7.282, 9.096], [9.916, 6.002, 10.137], [7.076, 8.871, 9.898], [4.563, 2.6, 8.395], [4.306, 9.029, 11.184], [3.699, 5.243, 11.603], [7.62, 4.551, 10.822], [5.439, 8.671, 7.89], [2.655, 0.034, 13.13], [3.94, 5.146, 5.368], [1.858, 6.798, 5.777], [3.29, 5.431, 10.049], [4.308, 0.776, 6.066], [6.496, 5.699, 10.825], [2.922, 9.453, 11.928], [6.03, 9.64, 9.04], [7.02, 7.79, 5.984], [7.959, 9.235, 12.4], [3.404, 1.379, 12.485], [7.302, 1.797, 8.452], [9.489, 8.414, 10.238], [4.41, 7.724, 5.622], [0.564, 7.515, 6.454], [10.459, 1.351, 13.33], [9.622, 7.086, 5.826], [4.414, 2.258, 5.318], [3.102, 2.313, 11.2], [3.296, 10.099, 14.575], [1.221, 1.483, 8.939], [6.127, 2.892, 8.493], [3.434, 6.524, 6.104], [2.844, 3.818, 11.946], [3.928, 3.719, 7.441], [5.436, 10.142, 5.709], [4.317, 1.161, 7.658], [8.194, 6.815, 6.577], [3.628, 3.622, 5.852], [8.135, 2.38, 7.168], [3.29, 6.406, 12.6], [0.884, 2.815, 6.436], [3.536, 6.479, 7.714], [10.168, 1.289, 9.291], [1.424, 10.497, 6.515], [8.848, 4.271, 8.681], [2.868, 0.084, 5.778], [5.616, 8.594, 6.273], [9.552, 1.109, 11.977], [0.703, 9.109, 6.196], [5.305, 5.072, 11.746], [9.915, 3.403, 10.866], [4.921, 10.164, 10.141], [10.112, 3.799, 6.347], [4.117, 2.605, 9.972], [4.169, 6.512, 9.21], [1.507, 2.741, 7.952], [5.749, 6.065, 9.393], [1.065, 0.14, 13.391], [8.043, 8.388, 11.07], [3.988, 7.85, 10.111], [3.36, 3.223, 18.302], [6.407, 9.366, 14.688], [10.079, 0.683, 21.153], [8.331, 10.067, 20.866], [5.423, 6.182, 14.597], [6.579, 9.745, 22.678], [8.33, 7.343, 20.674], [8.326, 2.094, 20.666], [10.088, 5.266, 16.907], [8.493, 9.063, 16.88], [8.238, 6.266, 17.053], [4.828, 8.597, 22.255], [10.09, 6.241, 18.903], [7.838, 1.128, 16.774], [1.328, 8.599, 22.259], [1.327, 4.82, 20.868], [6.512, 3.946, 15.6], [4.828, 10.068, 20.863], [8.328, 3.344, 22.252], [8.646, 3.682, 17.425], [8.329, 4.818, 20.866], [1.522, 6.294, 17.02], [8.313, 7.645, 18.518], [3.079, 2.052, 22.622], [3.083, 7.303, 22.631], [6.667, 6.228, 19.076], [6.578, 5.932, 21.157], [3.078, 0.869, 19.085], [10.173, 10.09, 17.216], [1.146, 8.781, 16.622], [4.826, 4.82, 20.867], [6.575, 7.304, 22.626], [6.577, 2.052, 22.62], [3.026, 6.198, 19.054], [1.022, 3.809, 17.486], [4.824, 7.344, 20.671], [1.483, 0.781, 16.983], [4.826, 2.094, 20.666], [10.075, 2.051, 22.625], [1.328, 10.069, 20.866], [3.078, 0.683, 21.151], [1.325, 7.346, 20.676], [4.666, 8.486, 16.484], [8.076, 2.077, 18.535], [8.33, 8.596, 22.257], [4.783, 7.468, 18.456], [3.077, 9.745, 22.679], [1.325, 2.096, 20.669], [4.827, 3.344, 22.252], [10.08, 9.743, 22.682], [10.076, 7.301, 22.634], [1.395, 7.58, 18.595], [10.078, 5.934, 21.16], [1.526, 2.126, 18.47], [1.326, 3.347, 22.254], [6.58, 0.681, 21.151], [3.077, 5.935, 21.159], [6.538, 9.822, 16.554], [10.177, 8.855, 18.777], [3.722, 4.287, 15.489], [6.572, 0.8, 19.081], [6.741, 4.915, 17.363], [4.83, 1.836, 18.561], [3.006, 4.839, 17.165], [6.577, 4.493, 22.68], [6.482, 8.631, 18.31], [9.474, 1.376, 14.618], [10.028, 1.159, 18.758], [4.803, 0.587, 16.95], [10.077, 4.492, 22.682], [3.119, 9.877, 16.585], [3.076, 4.493, 22.682], [0.82, 2.677, 13.187], [2.45, 7.346, 14.752], [2.149, 6.402, 13.592], [6.331, 3.283, 18.494], [10.38, 6.618, 15.342], [9.619, 4.306, 15.109], [4.506, 7.754, 14.329], [3.078, 8.715, 18.423], [1.231, 7.361, 15.703], [8.345, 2.818, 15.433], [6.66, 9.2, 13.17], [1.047, 5.331, 13.38], [5.156, 4.761, 15.05], [1.45, 3.948, 12.888], [10.375, 5.441, 14.35], [7.4, 6.914, 11.402], [4.877, 5.782, 17.329]]}, "structure_after_r2SCAN": {"cell_angstrom": [10.5, 10.5, 28.0], "elements": "O Si O O O O Si O O O Si O O Si O O Si Si Si O O Si O O O Si Si O Si O O O Si O O Si Si O O Si O Si O Si O O O O Si Si O O Si O O Si O O Si O O O O O O O Si O O O Si O O O Hf O O O O O Hf O O Hf O O Hf O O O Hf O O O Hf O O O Hf O Hf O O O O O O O O O O O Hf O O Hf Hf Hf O O Hf O O Hf Hf Hf Hf Hf Hf Hf O O O Hf Hf Hf O O O O O O Hf O O O Be O O O Sc O Be Sc Be O Be Be Be O O", "tags": "01001000101100110111010010110011010010011000100000010010000101110110111111221222111211221221211221211122211212222211212222212122211111112111121211111111111111111", "positions_angstrom": [[7.891, 5.193, 6.456], [9.376, 1.891, 10.602], [6.822, 0.282, 8.186], [1.609, 0.13, 8.137], [1.854, 1.699, 10.399], [0.536, 1.276, 6.015], [8.693, 3.921, 7.121], [8.406, 7.182, 8.158], [5.215, 8.653, 12.309], [0.491, 7.145, 8.05], [9.149, 4.622, 10.188], [7.889, 1.835, 9.974], [2.058, 3.404, 5.507], [9.74, 7.282, 9.096], [9.938, 6.008, 10.129], [7.069, 8.869, 9.897], [4.563, 2.6, 8.395], [4.228, 8.984, 11.064], [3.74, 5.159, 11.556], [7.684, 4.555, 10.862], [5.439, 8.671, 7.89], [2.578, -0.027, 12.934], [3.94, 5.146, 5.368], [1.858, 6.798, 5.777], [3.357, 5.315, 9.999], [4.308, 0.776, 6.066], [6.53, 5.676, 10.836], [2.815, 9.398, 11.735], [6.03, 9.64, 9.04], [7.02, 7.79, 5.984], [7.908, 9.262, 12.38], [3.427, 1.293, 12.396], [7.302, 1.797, 8.452], [9.481, 8.412, 10.242], [4.41, 7.724, 5.622], [0.564, 7.515, 6.454], [10.466, 1.341, 13.347], [9.622, 7.086, 5.826], [4.414, 2.258, 5.318], [3.128, 2.283, 11.171], [3.198, 10.031, 14.349], [1.221, 1.483, 8.939], [6.127, 2.892, 8.493], [3.434, 6.524, 6.104], [2.898, 3.754, 11.954], [3.928, 3.719, 7.441], [5.436, 10.142, 5.709], [4.317, 1.161, 7.658], [8.194, 6.815, 6.577], [3.628, 3.622, 5.852], [8.135, 2.38, 7.168], [3.369, 6.368, 12.501], [0.884, 2.815, 6.436], [3.536, 6.479, 7.714], [10.177, 1.256, 9.341], [1.424, 10.497, 6.515], [8.848, 4.271, 8.681], [2.868, 0.084, 5.778], [5.616, 8.594, 6.273], [9.446, 1.252, 12.061], [0.703, 9.109, 6.196], [5.352, 4.995, 11.754], [9.973, 3.407, 10.833], [4.87, 10.143, 10.081], [10.112, 3.799, 6.347], [4.151, 2.581, 9.969], [4.193, 6.448, 9.182], [1.507, 2.741, 7.952], [5.778, 6.036, 9.408], [0.989, 0.095, 13.148], [8.037, 8.392, 11.069], [3.934, 7.792, 10.021], [2.952, 3.577, 17.733], [6.109, 9.5, 14.459], [9.722, 0.994, 20.578], [7.974, 10.378, 20.291], [5.499, 6.369, 14.713], [6.222, 10.056, 22.103], [7.973, 7.654, 20.099], [7.969, 2.404, 20.092], [9.711, 5.59, 16.286], [8.138, 9.47, 16.413], [7.93, 6.677, 16.422], [4.471, 8.908, 21.68], [9.708, 6.537, 18.353], [7.408, 1.529, 16.226], [0.97, 8.91, 21.684], [0.97, 5.132, 20.294], [6.208, 4.019, 14.937], [4.471, 10.379, 20.288], [7.97, 3.655, 21.678], [8.27, 4.063, 16.778], [7.972, 5.129, 20.292], [1.093, 6.605, 16.523], [8.021, 8.003, 17.972], [2.722, 2.363, 22.047], [2.726, 7.614, 22.056], [6.341, 6.516, 18.454], [6.221, 6.243, 20.582], [2.742, 1.183, 18.484], [9.847, 10.518, 16.481], [0.832, 9.101, 16.05], [4.469, 5.131, 20.292], [6.218, 7.615, 22.051], [6.22, 2.363, 22.045], [2.622, 6.494, 18.514], [0.634, 4.118, 16.875], [4.467, 7.656, 20.096], [1.227, 1.113, 16.442], [4.469, 2.405, 20.092], [9.717, 2.362, 22.05], [0.97, 10.38, 20.291], [2.72, 0.994, 20.576], [0.968, 7.658, 20.101], [4.387, 8.764, 16.216], [7.685, 2.501, 17.95], [7.972, 8.908, 21.682], [4.451, 7.712, 18.0], [2.72, 10.056, 22.104], [0.967, 2.407, 20.094], [4.47, 3.655, 21.677], [9.723, 10.054, 22.107], [9.718, 7.612, 22.06], [0.97, 7.923, 18.056], [9.72, 6.245, 20.585], [1.15, 2.466, 17.896], [0.969, 3.658, 21.68], [6.223, 0.992, 20.576], [2.72, 6.246, 20.584], [6.198, 10.188, 16.274], [9.837, 9.184, 18.195], [3.424, 4.604, 14.898], [6.218, 1.183, 18.507], [6.348, 5.408, 16.536], [4.492, 2.282, 17.994], [2.612, 5.184, 16.588], [6.22, 4.804, 22.105], [6.181, 8.976, 17.957], [9.546, 1.221, 14.699], [9.665, 1.538, 18.099], [4.474, 0.956, 16.462], [9.72, 4.803, 22.108], [2.796, 10.23, 16.374], [2.719, 4.804, 22.107], [0.858, 2.648, 13.323], [2.343, 7.412, 14.489], [2.147, 6.385, 13.394], [5.952, 3.682, 17.762], [10.145, 6.865, 14.676], [9.286, 4.548, 14.469], [4.38, 7.964, 14.252], [2.693, 9.018, 18.026], [0.955, 7.636, 15.194], [8.001, 3.086, 14.908], [6.54, 9.229, 13.03], [1.047, 5.329, 13.118], [4.904, 4.92, 14.504], [1.529, 3.899, 12.96], [10.196, 5.619, 13.787], [7.39, 6.919, 11.408], [4.432, 6.004, 16.959]]}, "run_times": ["melt and quench of 2 cells with the learned potential PET-MAD, 64 runs (161 atoms): 1,920 to 4,810 s each on 4 vCPUs (AMD EPYC, Intel Xeon).", "r²SCAN relaxation, 128 runs (161 atoms): 111 to 1,269 s each on 16 vCPUs (AMD EPYC, Intel Xeon).", "HSE06 single point, 4 runs (161 atoms): 605 to 812 s each on 16 vCPUs (AMD EPYC, Intel Xeon)."]}